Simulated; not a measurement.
{"step": "Sc(Me-amd)2* → Sc(Me-amd)* + Me-amd*", "abbreviations": {"Me-amd": "N,N'-dimethylacetamidinate, C4H9N2"}, "face": "ScSi(010)", "about": "Part of a network of reactions for the thermal atomic layer deposition of ScSi on itself. The slab was cut from the crystal at rev-vdW-DF2's lattice (a = 3.975, b = 9.870, c = 3.658 Å), and is 7.6 Å thick, with its lowest 50% of atoms held and Sc and Si outermost. In rev-vdW-DF2 it had the lowest surface energy of 26 endings of 9 low-index faces that aren't polar, each in its smallest cell, at chemical potentials midway between those of the film's equilibria with its two neighbouring solids. In rev-vdW-DF2's tests of this slab with Cl, CO and an adatom, a finer k-mesh than the energies' moved an energy of adsorption by up to 0.01 eV (0.6%), a wider cell (where the site was the same) by 0.007 eV (0.3%), and more held layers by 0.02 eV (1.1%), where the percentages are of those energies' mean size. Its low work function can bring the program's warning of density in the vacuum, but 7.5 Å more vacuum moved the energies of HN(CH₃)₂, CH₃ and Br by at most 0.001 eV (0.1% of their binding).", "method": "Plane-wave PAW DFT in our DFT code. rev-vdW-DF2 made the structures and vibrations, from starts that learned potentials proposed, and r²SCAN+rVV10, optB88-vdW and RPBE are single points on those structures. optB88-vdW is close kin to rev-vdW-DF2, so their agreement shows little, and RPBE has no dispersion, so it binds large fragments too weakly. A star marks what is adsorbed. Each fragment is alone in its cell on a clean face, where a film that grows is crowded and rough. Energies are electronic, with no zero-point energy unless they say so. The slab is Sc44Si44, with its lowest 44 atoms held, in a cell of 1.60 nm² by 25 Å, with a dipole correction. Its k-mesh is 2×2 shifted for structures and 2×2 shifted for energies, which are extrapolated from a Gaussian smearing of 0.2 eV. Each energy had a search for lower electronic states. rev-vdW-DF2's also tested for a magnet, and the other methods have spin only where it found one. Wavenumbers are with the slab held still, so by the reduced mass the stretch of a bond to one of its atoms is too low, by up to about half where that atom is much the lighter. Reactants and products are each at their lowest found, and apart, from runs that aren't among those timed here. Atoms count as bonded within 1.22 times the sum of their covalent radii plus 0.1 Å, and hollows of different stacking aren't told apart.", "search": "The learned potential PET-MAD began 32 scans, and refined the lowest, which it also tried at 24 other places. Another learned potential climbed from 32 copies of the lowest tops. DFT tried 2 of the lowest paths, and a lower one may exist. Moves between sites and conformers are taken to be faster than the step. One calculator jumped between all these structures, which is the likely cause of any warning on its trajectory's energy.", "known_errors": ["Against 15 barriers of small molecules on Ru, Rh, Ir and NiAl, derived from measurements (three are those of functionals that match molecular beams, one of them RPBE), the mean absolute error was 0.41 eV (46% of the mean size) in rev-vdW-DF2, 0.50 (55%) in r²SCAN+rVV10, 0.35 (39%) in optB88-vdW and 0.16 (18%) in RPBE. On average rev-vdW-DF2 put the 7 from the gas 0.56 eV (77%) too low, the 5 splittings on the surface 0.29 eV (31%) too low and the 3 recombinations 0.28 eV (22%) too high. In rev-vdW-DF2, 29 differences between them of over 0.2 eV (0.87 on average) were 58% off, and 86% had the right sign. So rev-vdW-DF2 missed our pass mark (0.2 eV and 25%, with differences under 50% off and 85% right in sign). RPBE met it. Trends between faces are barely tested. No measured case had a halogen, a precursor or a large ligand, or was on Mo or a silicide.", "In all 26 whole reactions that were checked against tabulated enthalpies (of metal halides, carbonyls and RuO₄), all four methods put the way from the gaseous precursor to the film too far uphill, by a mean 1.6 to 1.9 eV a molecule (47% to 57% of the mean size). Their spread doesn't show this error, and how it's shared among the steps is unknown.", "A random 162 steps were searched again on PET-MAD alone, about three times as hard and from another seed. In rev-vdW-DF2 its top was over 0.1 eV lower (about 14% of a typical barrier) in 24, and that much higher in 11. Only 10 of the lower ones were converged saddles that lead to the products, and those were at most 0.5 eV lower.", "As a test of the program alone, VASP made r²SCAN+rVV10 single points on the same structures for 1099 steps of smaller fragments without spin. Its barriers differed from our DFT code's by a mean 0.004 eV (0.6% of their mean size), and by at most 0.03."], "outcome": "The top is a saddle that was converged on DFT's forces, with a negative curvature along its mode. DFT relaxations from its two sides gave the structures before and after it. Those could stop at 0.05 eV/Å, so either may be a shelf and no true minimum. The saddle's mode hardly changes the reacting Sc–N distance, so it's mainly another motion, such as a turn, a slide or an approach to the slab.", "top_above_the_reactants_eV": {"rev-vdW-DF2": 2.51, "r²SCAN+rVV10": 2.84, "optB88-vdW": 2.53, "RPBE": 2.55, "range": "0.33 eV, 13% of their mean size (0.33 eV without RPBE)"}, "reaction_energy_eV": {"rev-vdW-DF2": 1.28, "r²SCAN+rVV10": 1.16, "optB88-vdW": 1.29, "RPBE": 0.85, "range": "0.44 eV, 38% of their mean size (0.13 eV without RPBE)", "signs": "agree"}, "rates": {"about": "By transition-state theory, at kT/h over the highest in free energy of the top and the two sides, with no tunnelling, diffusion or count of equivalent paths. Where two fragments meet, a constant is per site, and is to be multiplied by both coverages. The adsorbate's atoms vibrate harmonically on a rigid slab, with imaginary modes and those under 50 cm⁻¹ raised to that, which understates the entropy of what is loosely bound.", "°C": [200, 300, 400], "forward": {"rev-vdW-DF2_zero_point_change_to_the_top_eV": -0.03, "rev-vdW-DF2_prefactor_over_the_top_at_300_°C_per_s": "2.7e+12", "log10_rate_constant_per_s": {"rev-vdW-DF2": [-14.0, -9.4, -6.1], "r²SCAN+rVV10": [-17.5, -12.3, -8.6], "optB88-vdW": [-14.2, -9.5, -6.2], "RPBE": [-14.4, -9.7, -6.4], "range": [3.5, 2.9, 2.5], "range_without_RPBE": [3.5, 2.9, 2.5]}}, "backward": {"rev-vdW-DF2_zero_point_change_to_the_top_eV": -0.03, "rev-vdW-DF2_prefactor_over_the_top_at_300_°C_per_s": "6.1e+11", "log10_rate_constant_per_s": {"rev-vdW-DF2": [-1.0, 1.2, 2.8], "r²SCAN+rVV10": [-5.8, -2.7, -0.6], "optB88-vdW": [-1.1, 1.1, 2.7], "RPBE": [-6.0, -2.9, -0.7], "range": [5.0, 4.1, 3.5], "range_without_RPBE": [4.8, 3.9, 3.4]}}}, "in_rev-vdW-DF2": {"apart": {"Sc(Me-amd)2*": "Sc to 4 Sc and 1 Si; N to 1 Sc (×4)", "Sc(Me-amd)*": "Sc to 4 Sc and 1 Si; N to 1 Sc (×2)", "Me-amd*": "N to 1 Sc (×2)"}, "along_the_path": {"before": {"eV_against_the_top_on_the_structures_mesh": -2.23, "parting_Sc1–N6_Å": 2.29, "bonded": "Sc to 4 Sc and 1 Si; N to 1 Sc (×4)"}, "top": {"eV_against_the_top_on_the_structures_mesh": 0.0, "parting_Sc1–N6_Å": 3.51, "bonded": "Sc to 4 Sc and 1 Si; N to 2 Sc (×2); N to 1 Sc (×2)"}, "after": {"eV_against_the_top_on_the_structures_mesh": -0.01, "parting_Sc1–N6_Å": 3.64, "bonded": "Sc to 4 Sc and 1 Si; N to 2 Sc (×2); C to 2 Sc; N to 1 Sc (×2)"}}, "at_the_top": {"bonds_to_the_slab_Å": {"Sc1–Si(s)": [2.57], "Sc1–Sc(s)": [3.21, 3.22, 3.28, 3.28], "N6–Sc(s)": [2.29, 2.53], "N12–Sc(s)": [2.29, 2.54], "N21–Sc(s)": [2.22], "N27–Sc(s)": [2.22]}, "own_bonds_Å": {"C2–N6": 1.47, "N6–C7": 1.4, "C7–C8": 1.51, "C7–N12": 1.4, "N12–C13": 1.47, "Sc1–N21": 2.31, "C17–N21": 1.47, "Sc1–C22": 2.35, "N21–C22": 1.37, "C22–C23": 1.51, "Sc1–N27": 2.31, "C22–N27": 1.37, "N27–C28": 1.47}, "bader_charge_e": -1.5, "bader_charges_e": {"Sc1": 1.02, "C2": 0.29, "N6": -1.2, "C7": 0.63, "C8": 0.02, "N12": -1.2, "C13": 0.29, "C17": 0.3, "N21": -1.23, "C22": 0.73, "C23": 0.01, "N27": -1.23, "C28": 0.3}, "work_function_eV": {"clean": 2.94, "with_it": 2.4}, "d_band_centre_of_the_bonded_atoms_when_clean_eV": 1.38, "largest_move_of_a_slab_atom_Å": 0.41, "wavenumbers_cm-1": "39 57 60 73 75 83 101 115 115 128 145 161 166 180 182 194 208 254 259 263 282 307 310 313 336 339 341 352 389 434 462 471 496 566 578 730 750 910 930 975 980 996 1010 1044 1070 1071 1075 1075 1084 1091 1120 1123 1144 1242 1243 1302 1333 1350 1352 1390 1392 1402 1403 1411 1413 1413 1418 1426 1431 1432 1432 1448 1454 1466 1468 2724 2726 2803 2825 2863 2867 2916 2917 2918 2919 2930 2931 2974 2975 3001 3001 3035 3045", "structure_Å": "Sc1 0.00 0.00 2.05; C2 1.53 3.99 2.72; H3 1.56 3.72 3.79; H4 2.12 4.94 2.61; H5 0.49 4.27 2.47; N6 1.96 2.90 1.83; C7 3.16 2.29 2.19; C8 3.91 2.83 3.39; H9 4.96 2.50 3.41; H10 3.45 2.49 4.35; H11 3.93 3.92 3.41; N12 3.37 0.95 1.83; C13 4.27 0.20 2.73; H14 4.02 0.31 3.80; H15 4.21 -0.87 2.47; H16 5.35 0.46 2.62; C17 -0.23 -3.17 3.06; H18 -0.95 -3.93 3.43; H19 0.48 -3.68 2.39; H20 0.36 -2.80 3.92; N21 -0.91 -2.10 2.31; C22 -1.73 -1.26 3.02; C23 -1.91 -1.39 4.51; H24 -1.83 -2.43 4.83; H25 -2.89 -1.01 4.82; H26 -1.15 -0.81 5.08; N27 -2.28 -0.22 2.31; C28 -3.08 0.76 3.07; H29 -2.54 1.20 3.93; H30 -3.35 1.60 2.40; H31 -4.02 0.31 3.44; Si(s) -0.09 -0.06 -0.52; Sc(s) -2.70 0.37 0.21; Sc(s) 0.39 2.59 0.19; Sc(s) 2.59 -0.44 0.19; Sc(s) -0.47 -2.67 0.21; Sc(s) 3.05 4.48 0.17; Sc(s) 5.22 1.51 0.18"}}, "notes": ["Whatever has over nine atoms other than H is in a wider cell than the rest. Each energy is taken against its own cell's clean slab."], "doubts": ["Some of these results are doubtful; see the notes after them."], "notes_on_the_results": {"doubts": ["On a rigid slab the saddle has no imaginary mode, so its lowest one is left out of the rates."]}, "run_times": ["a search for a fragment's poses with the learned potential PET-MAD (119 atoms): 1,227 s on 16 vCPUs (Intel Xeon).", "a search for a step's saddles with the learned potential PET-MAD (119 atoms): 2,299 s on 16 vCPUs (Intel Xeon).", "rev-vdW-DF2 search for a saddle and its ends in our DFT code, with the learned potential PET-MAD choosing the steps, 2 runs (119 atoms): 4,345 to 12,518 s each on 16 vCPUs (Intel Xeon).", "rev-vdW-DF2 relaxation of a slab in our DFT code (88 atoms): 95 s on 16 vCPUs (Intel Xeon).", "rev-vdW-DF2 single point on a slab in our DFT code, with a search for lower electronic states, 3 runs (88 to 119 atoms): 84 to 279 s each on 16 vCPUs (AMD EPYC, Intel Xeon).", "r²SCAN+rVV10 single point on a slab in our DFT code, with a search for lower electronic states, 2 runs (88 to 119 atoms): 105 to 126 s each on 16 vCPUs (AMD EPYC).", "optB88-vdW single point on a slab in our DFT code, with a search for lower electronic states, 2 runs (88 to 119 atoms): 48 to 88 s each on 16 vCPUs (AMD EPYC, Intel Xeon).", "RPBE single point on a slab in our DFT code, with a search for lower electronic states, 2 runs (88 to 119 atoms): 42 to 67 s each on 16 vCPUs (AMD EPYC, Intel Xeon).", "searches for saddles and their ends with a learned potential, and not DFT (119 atoms): 29 s on one shared H100.", "rev-vdW-DF2 relaxation of a held top in our DFT code, with the learned potential PET-MAD choosing the steps (119 atoms): 455 s on 16 vCPUs (AMD EPYC).", "rev-vdW-DF2 force constants of an adsorbate by finite differences in our DFT code, 6 runs (119 atoms): 535 to 1,200 s each on 16 vCPUs (AMD EPYC, Intel Xeon)."]}